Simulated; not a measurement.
{"reaction": "Cu(hfac) → Cu + hfac", "what": "Loss of hfac from (hexafluoroacetylacetonato)copper as a radical, in the gas", "ligands": {"hfac": "hexafluoroacetylacetonato"}, "about": "Each species is calculated as one uncharged molecule in vacuum, in its lowest form found, whatever its form in a real solid, liquid or vapour. Molecules are chosen to fill series, and some have never been made.", "series": ["Loss of hfac from M(hfac) as a radical, in the gas", "Loss of X from CuX as a radical, in the gas"], "method": {"program": "Our DFT code, in Gaussian basis sets, with all electrons and scalar relativity (X2C).", "structures": "Shapes, conformers and spins were searched with the learned potential OrbMol-v2. The lowest few of each spin were then relaxed in PBE0-D3(BJ), which also gave the harmonic vibrations. That used x2c-TZVPPall on C and H, and the energies' basis on other atoms.", "energies": "Single points on those structures, each with a search for lower electronic states, in x2c-TZVPPall (quadruple zeta from K on) with added diffuse functions, and with no counterpoise correction. Open shells are unrestricted, and so is a singlet where that lowers it. Each species has the spin that is lowest in ωB97M-V, which is the main method. ωB97M(2) is a double hybrid. Its second-order term can fail badly for a partly filled d shell, above all in the first row.", "CCSD(T)": "On restricted Hartree–Fock orbitals, in x2c-TZVPPall, plus MP2's change on going to x2c-QZVPPall with added diffuse functions. Hf to Hg instead have cc-pwCVTZ-PP and cc-pwCVQZ-PP, with core potentials. The valence is correlated, with any shells just under it, and the rest is frozen. It isn't extrapolated to a complete basis. Where CCSD(T)'s reference wasn't Hartree–Fock's lowest determinant, both runs of MP2 kept that reference, by maximum overlap. ", "ωB97M-V in PySCF": "A repeat in a second code, PySCF, on the same structures, in def2-TZVPPD, which has core potentials beyond Kr and otherwise no relativity.", "thermal_terms": "An ideal gas at 1 bar, of rigid rotors with PBE0-D3(BJ)'s unscaled harmonic vibrations. The entropy of modes under about 100 cm⁻¹ is damped by Grimme's formula. Only one conformer counts, so entropies and free energies of floppy molecules are rough. All the methods share these terms, and the spin–orbit shift.", "charges_and_bond_orders": "Intrinsic charges and spin populations come from our DFT code's own form of intrinsic atomic orbitals, and bond orders are Wiberg–Mayer indices in similar orbitals.", "spin_orbit_coupling": "Only degenerate radicals' first-order lowering is counted, from their PBE0 orbitals, or for a free atom from our DFT code's built-in PBE atom."}, "check_against_measurements": "This reaction counts as unchecked, as the check had too few cases like it. On 30 measured transition metals' bond enthalpies (nearly all to F, Cl or methyl, and none of them to Zr or Hf), ωB97M-V is off by a mean of 18 kJ/mol (4.8%), and passes the marks that were set beforehand.", "check_of_the_search": "Of 139 random reactions that were searched again, with 2.5 times the effort and other random starts, 0 of 263 species and 2 of 32 saddles came out over 4 kJ/mol lower. The largest fall in a barrier was 41 kJ/mol (13%). The reaction enthalpies moved by a mean of 0.1 kJ/mol (0.04%). That leaves out 1 whose repeat hadn't ended.", "doubts": ["Some of these results are doubtful; see the notes after them."], "products_less_reactants": {"enthalpy_at_298_K_kJ_per_mol": {"ωB97M-V": 368.4, "PBE0-D3(BJ)": 353.4, "r²SCAN-D4": 377.0, "ωB97M(2)": 381.5, "CCSD(T)": 388.1, "ωB97M-V in PySCF": 369.4}, "agreement": "The 6 values agree on its sign. They span 35 kJ/mol, or 9% of ωB97M-V's.", "its_parts_kJ_per_mol": {"ωB97M-V electronic energy": 374.3, "spin–orbit shift": 0.0, "PBE0-D3(BJ) zero-point energy": -9.4, "heating to 298 K": 3.5}, "PBE0-D3(BJ)_entropy_at_298_K_J_per_mol_K": 153, "ωB97M-V_Gibbs_energy_at_1_bar_kJ_per_mol": {"298 K": 323, "500 K": 292, "700 K": 261}, "D3(BJ)_dispersion's_part_of_PBE0's_value_kJ_per_mol": 7.1}, "the_broken_bond_in_PBE0-D3(BJ)": {"ligand": "hfac", "binds": "by 2 of its 2 possible donor atoms", "distances_Å": {"Cu–O": [1.897, 1.897]}, "sum_of_those_bonds'_orders": 0.55, "ligand's_intrinsic_charge_e": -0.76, "ligand's_Bader_charge_e": -0.74, "electronic_energy_to_part_the_unrelaxed_fragments_kJ_per_mol": 395, "their_relaxation_afterwards_kJ_per_mol": {"the rest": 0, "the ligand": -36}}, "ceilings_on_the_rate": {"method": "A rough ceiling, as no path was searched: the equilibrium constant, times the rate at which the two products would rejoin if every collision of hard spheres 5 Å across did so, and at most kT/h. A barrier to rejoining, a change of spin or the need to line up makes the real rate lower, perhaps by powers of ten. It's the forward rate alone, in the high-pressure limit, so a small molecule at a reactor's pressure can be far slower, and a surface far faster. The rates aren't checked against measurements, and an error of 10 kJ/mol changes one 8-fold at 300 °C. The methods share their entropies, whose error can be tenfold too, and isn't in the spread.", "200 °C": {"log10_of_the_rate_per_s": {"ωB97M-V": -22.9, "PBE0-D3(BJ)": -21.3, "r²SCAN-D4": -23.9, "ωB97M(2)": -24.4, "CCSD(T)": -25.1}, "spread_across_methods_in_powers_of_ten": 3.8, "in_ωB97M-V": {"set_by": "the products' parting", "ΔH_kJ_per_mol": 369, "log10_of_the_prefactor_of_exp(−ΔH/RT)_per_s": 17.8}}, "300 °C": {"log10_of_the_rate_per_s": {"ωB97M-V": -15.9, "PBE0-D3(BJ)": -14.5, "r²SCAN-D4": -16.6, "ωB97M(2)": -17.0, "CCSD(T)": -17.6}, "spread_across_methods_in_powers_of_ten": 3.2, "in_ωB97M-V": {"set_by": "the products' parting", "ΔH_kJ_per_mol": 369, "log10_of_the_prefactor_of_exp(−ΔH/RT)_per_s": 17.8}}, "400 °C": {"log10_of_the_rate_per_s": {"ωB97M-V": -10.9, "PBE0-D3(BJ)": -9.7, "r²SCAN-D4": -11.6, "ωB97M(2)": -11.9, "CCSD(T)": -12.4}, "spread_across_methods_in_powers_of_ten": 2.7, "in_ωB97M-V": {"set_by": "the products' parting", "ΔH_kJ_per_mol": 369, "log10_of_the_prefactor_of_exp(−ΔH/RT)_per_s": 17.7}}}, "species": [{"species": "Cu(hfac)", "name": "(hexafluoroacetylacetonato)copper", "formula": "C5HCuF6O2", "spin": "singlet", "spins_tried": ["singlet", "triplet"], "starts_relaxed": {"by the learned potential": 30, "by DFT, until clearly higher": 4}, "in_PBE0-D3(BJ)": {"bonds_to_the_centre": [{"ligand": "hfac", "count": 1, "binds": "by 2 of its 2 possible donor atoms", "distances_Å": {"Cu–O": [1.897, 1.897]}, "sum_of_those_bonds'_orders": 0.55, "ligand's_intrinsic_charge_e": -0.76}], "angles_degrees": {"O–Cu–O": [110]}, "centre's_charge_e": {"intrinsic": 0.76, "Bader": 0.74}, "dipole_moment_D": 2.57, "highest_filled_level_eV": -7.0, "orbital_gap_eV": 4.3, "zero_point_energy_kJ_per_mol": 176.5, "entropy_at_298_K_J_per_mol_K": 475, "strongest_harmonic_infrared_bands_[cm⁻¹,km/mol]": [[1197, 508], [1225, 279], [1237, 415], [1288, 374], [1522, 434]], "atoms_Å": "Cu 0.000 0.000 0.000; F -2.976 2.127 3.443; C -1.777 1.558 3.316; F -1.729 0.519 4.149; F -0.861 2.445 3.707; C -1.475 1.092 1.879; O -0.338 0.563 1.779; C -2.459 1.305 0.907; C -2.400 0.966 -0.449; C -3.621 1.309 -1.325; F -4.114 0.197 -1.870; F -3.256 2.127 -2.312; F -4.604 1.901 -0.646; O -1.486 0.406 -1.107; H -3.364 1.785 1.241"}}, {"species": "Cu", "name": "copper atom", "formula": "Cu", "spin": "doublet", "⟨S²⟩_in_ωB97M-V": 0.75, "in_PBE0-D3(BJ)": {"centre's_intrinsic_spin_population": 1.0, "dipole_moment_D": 0.0, "highest_filled_level_eV": -5.53, "orbital_gap_eV": 2.73, "zero_point_energy_kJ_per_mol": 0.0, "entropy_at_298_K_J_per_mol_K": 166, "atoms_Å": "Cu 0.000 0.000 0.000"}}, {"species": "hfac", "name": "the neutral radical of the hexafluoroacetylacetonato ligand", "formula": "C5HF6O2", "smiles": "[O]C(=CC(=O)C(F)(F)F)C(F)(F)F", "spin": "doublet", "⟨S²⟩_in_ωB97M-V": 0.775}], "notes_on_the_results": {"doubts": ["Our DFT code warned of Cu in CCSD(T) (reference not lowest), so that method's value is less sure."]}, "run_times": ["search over shapes, conformers and spins, with the learned potential OrbMol-v2, 2 runs (14 to 15 atoms): 67 to 88 s each on 4 vCPUs (AMD EPYC).", "PBE0-D3(BJ) relaxations and vibrations, in our DFT code, 2 runs (14 to 15 atoms): 222 to 491 s each on 8 vCPUs (AMD EPYC).", "single points in four functionals, with PBE0's charges and bond orders, in our DFT code, 2 runs (14 to 15 atoms): 73 to 517 s each on 8 vCPUs (AMD EPYC).", "PBE0-D3(BJ) relaxations and vibrations, in our DFT code (1 atoms): 16 s on 4 vCPUs (AMD EPYC).", "single points in four functionals, with PBE0's charges and bond orders, in our DFT code (1 atoms): 23 s on 4 vCPUs (AMD EPYC).", "CCSD(T) in a triple-zeta basis, and MP2 in a quadruple-zeta one, in our DFT code, 2 runs (14 to 15 atoms): 38 to 47 s each on one H100.", "CCSD(T) in a triple-zeta basis, and MP2 in a quadruple-zeta one, in our DFT code, 2 runs (1 atoms): 8 to 10 s each on 4 vCPUs (AMD EPYC).", "PBE0-D3(BJ) single points of the two unrelaxed fragments, in our DFT code (14 atoms): 14 s on 8 vCPUs (AMD EPYC)."]}